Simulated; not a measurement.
{"formula": "CdC5ONH5Cl2", "space_group": "C2/c", "property": "relaxed structure and formation energy", "method": {"name": "r²SCAN+rVV10", "program": "dft", "known_error": "On molecular and organic crystals with hydrogen in our tests, none with a Hubbard U, it put 14 formation energies 0.1 eV per atom below their measured enthalpies, and made volumes 5% too small, on average. Its competing phases and elements may have used any of our builds. Put on one zero, their energies agreed within 0.13 meV per atom in nine of ten, but about one magnetic run in fifty ended in another state."}, "notes": ["The hull is built from a list of measured and predicted phases of these elements, in the same method. Most of those were relaxed by a learned potential and then loosely by DFT, which in a few left the potential's cell as it was.", "The formation energy leaves out zero-point energy, which matters with so much hydrogen, and in our tests those of compounds rich in N–H bonds lay 0.06 to 0.19 eV per atom below their measured enthalpies.", "An organic compound can lie far above the hull and still keep, since its bonds change only over high barriers.", "A label such as H1 counts that element's sites, in the structure's order.", "The formation energy is relative to N₂ molecules, H₂ molecules, hcp Cd, graphite, O₂ molecules and Cl₂ molecules.", "Our list of phases has no other structure of this formula, so none was compared.", "The gap in r²SCAN+rVV10 is typically 20 to 30% too narrow, by our tests."], "caution": "Some of these results are doubtful; see the notes after them.", "structure": {"cell": {"a": 9.147, "b": 15.418, "c": 6.68, "beta": 127.26}, "sites": [["N", "4e", 0, 0.3679, 0.25], ["H", "4e", 0, 0.4339, 0.25], ["H", "8f", 0.0885, 0.2031, 0.6323], ["H", "8f", 0.0882, 0.3651, 0.6174], ["Cd", "4a", 0, 0, 0], ["C", "4e", 0, 0.1887, 0.25], ["C", "8f", 0.0478, 0.2367, 0.4633], ["C", "8f", 0.0486, 0.3252, 0.4585], ["O", "4e", 0, 0.105, 0.25], ["Cl", "8f", 0.2453, 0.0612, 0.9562]], "relaxed_in": "r²SCAN+rVV10", "before_relaxation": {"source": "a measured one from the Crystallography Open Database", "space_group": "C2/c", "cell": {"a": 9.326, "b": 15.531, "c": 6.681, "beta": 127.12}, "sites": [["N", "4e", 0, 0.3655, 0.25], ["H", "4e", 0, 0.4209, 0.25], ["H", "8f", 0.0741, 0.2076, 0.6037], ["H", "8f", 0.0769, 0.3539, 0.5964], ["Cd", "4a", 0, 0, 0], ["C", "4e", 0, 0.1879, 0.25], ["C", "8f", 0.0448, 0.236, 0.461], ["C", "8f", 0.045, 0.323, 0.4556], ["O", "4e", 0, 0.1051, 0.25], ["Cl", "8f", 0.2386, 0.0602, 0.9553]]}}, "values": {"formation_energy_eV_per_atom": -0.466, "energy_above_hull_meV_per_atom": 171, "cohesive_energy_eV_per_atom": 4.59, "band_gap_eV": 3.76, "gap_is_direct": false, "least_direct_gap_eV": 3.81, "density_g_per_cm3": 2.47, "volume_Å3_per_atom": 12.5, "magnetic_order": "none", "dimensions_of_bonding": 1, "is_polar": false, "nearest_neighbours_Å": {"N–H": 1.02, "H–C": 1.08, "C–O": 1.29, "Cd–O": 2.33, "H–Cl": 2.54}, "neighbours": {"N": "1 H at 1.02 Å and 2 C at 1.35 Å (C–N–C 122°)", "H1": "1 N at 1.02 Å, facing 2 Cl at 2.76 Å (N–H···Cl 135°)", "H2 and H3": "1 C at 1.08 Å", "Cd": "2 O at 2.33 Å (180° apart) and 4 Cl (2 at 2.61 and 2 at 2.63 Å) [CdO₂Cl₄ octahedron, angles 78 to 102°]", "C1": "1 O at 1.29 Å and 2 C at 1.42 Å", "C2": "1 H at 1.08 Å and 2 C at 1.36 and 1.42 Å (C–C–C 120°)", "C3": "1 H at 1.08 Å, 1 N at 1.35 Å and 1 C at 1.36 Å (N–C–C 121°)", "O": "1 C at 1.29 Å and 2 Cd at 2.33 Å", "Cl": "1 H at 2.54 Å (bonded to another atom) and 2 Cd at 2.61 and 2.63 Å (Cd–Cl–Cd 79°)"}, "shortest_distances_of_other_pairs_Å": {"Cd–Cd": 3.34}, "lowest_mixture_of_other_formulas": [{"formula": "NH4Cl", "space_group": "P-43m", "share_of_atoms": 0.4, "formation_energy_eV_per_atom": -0.706, "structure_is_from": "the Materials Project"}, {"formula": "C", "share_of_atoms": 0.333}, {"formula": "Cd(OH)Cl", "space_group": "P6_3mc", "share_of_atoms": 0.267, "formation_energy_eV_per_atom": -1.329, "structure_is_from": "the Materials Project"}], "energy_above_that_mixture_meV_per_atom": 171}, "measured": ["Measured at an unlisted temperature: a = 9.326 Å, b = 15.531 Å, c = 6.681 Å and β = 127.12° (Englert and Schiffers, Acta Crystallographica E, 2006; COD 2208129). The relaxed volume is 2.8% smaller. In the measured cell, the relaxed fractional coordinates put every atom but H within 0.07 Å of its measured place, and every H within 0.21 Å. A measured place of H is often rough, above all where it was found with X-rays, which hardly see H and put it too near the atom that it is bonded to.", "Measured: volume 12.86 Å³/atom (293 K, diffraction)."], "notes_on_the_results": {"notes": ["DFT reaches this structure both by itself and after a learned potential has taken the relaxation's first steps. No distortion of lower symmetry was looked for, except any that an order of spins or orbitals brings, so the crystal may be unstable against one.", "In a separate calculation of its elastic constants at 0 K, a strain lowered the structure's energy, so it came out mechanically unstable. These values are for it undistorted.", "Through its 2 O and 4 Cl, Cd shares faces with 2 Cd. That count leaves out N and C.", "The strongest bonds, judged by their lengths, form chains, and the shortest contact between those is H–Cl at 2.54 Å. Between atoms other than H it is C–Cl at 3.27 Å.", "No moments survive from a start with parallel spins.", "The band gap is indirect, from the zone-boundary point k = (0, 1, 0) to a point near k = (0.56, 0.17, −0.56). The least direct gap lies at a point near k = (0.36, 1, −0.38). Here k is in the reciprocal axes of the conventional cell."]}, "run_times": {"relaxation_and_ground_state": ["The learned potential PET-MAD, first guess at the structure, which DFT may not use (30 atoms): 20 s on 4 vCPUs (AMD EPYC).", "r²SCAN+rVV10 single point, 2 runs (30 atoms, 36 k-points, spin-polarised): 8 to 10 s each on 16 vCPUs (AMD EPYC).", "r²SCAN+rVV10 relaxation, 4 runs (30 atoms): from 14 s (3×3×3 k-mesh, 7 steps) to 18 s (36 k-points, 8 steps) on 16 vCPUs (AMD EPYC), summing to 64 s.", "r²SCAN+rVV10 single point with band energies, 2 runs (30 atoms, 36 k-points): 11 s (bands at 31 k-points) and 12 s (bands at 64 k-points) on 16 vCPUs (AMD EPYC).", "Together these used 29 vCPU-minutes."]}}